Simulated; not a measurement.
{"formula": "Nb2Cr3Al", "space_group": "R-3m", "property": "optical response and colour of a metal", "method": {"name": "r²SCAN", "program": "dft", "known_error": "In our tests on 21 metals, its reflectance near 633 nm missed the measured one by 4 percentage points in the median, but by 19 to 28 in copper, TiN and AuAl₂, and in an earlier test by 38 in VN."}, "notes": ["The spectrum is that of independent particles, without local fields or spin–orbit coupling. The free electrons' damping isn't calculated, but taken as 0.1 eV. The transitions between bands are smeared by 0.1 eV, and their lifetimes, which would smooth peaks and dips, are left out.", "A reflectance is a flat surface's at normal incidence, and the colour is that of its mirror reflection in daylight. They and ε are means over polarisations. The film is free-standing and has that mean ε, and the sunlight is AM1.5G. The sphere is far smaller than the wavelength, and a value for a range is a mean over photon energy.", "The lowest plasmon is taken as the first energy at which ε₁ rises through zero with an ε₂ under 2, or under 5 if that zero is sharp. The strongest peak of energy loss can lie far higher. Over 8 eV ε₁ often grazes zero, so the plasmon can be many eV wide, and another zero could have counted. Its energy hasn't been tested against measurement.", "The remaining notes are on the crystal's structure and ground state.", "r²SCAN puts the magnetic metals Cr, Fe and Co too low in energy beside many of their compounds, so one that has been made can seem unstable, most of all where that element is among its competing phases."], "values": {"unscreened_plasma_energy_of_free_electrons_eV": 4.22, "least_unscreened_plasma_energy_over_polarisations_eV": 3.87, "polarisation_of_plasmon_and_onset": "across c", "lowest_plasmon_eV": 9.2, "interband_onset_eV": null, "reflectance_percent": {"450 nm": 57, "550 nm": 61, "633 nm": 61, "650 nm": 61}, "permittivity_at_633_nm": {"ε1": 0.91, "ε2": 33}, "interband_ε2": {"0.5 eV": 71, "0.75 eV": 57, "1 eV": 55, "1.25 eV": 45, "1.5 eV": 39, "2 eV": 32, "3 eV": 22, "5 eV": 11}, "colour_CIELAB": {"L*": 82, "a*": -2, "b*": 2, "C*": 3}, "sunlight_absorbed_by_an_opaque_piece_percent": 37, "daylight_through_a_10_nm_film_percent": 13, "width_of_hyperbolic_range_eV": 0.0, "absorption_of_a_small_sphere_in_water_um2_per_um3": {"400 to 700 nm": 10, "700 to 1350 nm": 3.4}, "mean_interband_ε2_from_800_to_2500_nm": 52}, "structure": {"cell": {"a": 4.816, "c": 12.647}, "sites": [["Nb", "6c", 0, 0, 0.3778], ["Cr", "9d", 0.5, 0, 0.5], ["Al", "3a", 0, 0, 0]], "relaxed_in": "r²SCAN", "starting_structure": "a calculated one from the Alexandria database"}, "ground_state": {"method": "r²SCAN", "program": "dft", "energy_above_hull_meV_per_atom": 142, "magnetic_order": "none"}, "notes_on_the_results": {"notes": ["The free electrons' plasma energy is 4.22 eV (4.4 across c and 3.9 along c). The plasmon is given for light polarised across c, where the crystal conducts best. That polarisation's ε₁ first rises through zero at 0.78 eV, but with an ε₂ of 57 that is too damped to count as a plasmon. The lowest zero that is sharp, or has little loss, is the plasmon at 9.20 eV.", "For light polarised across c, the ε₂ of the transitions between bands is already over 1 at 0.3 eV, the lowest energy that is looked at, so no onset is given. A clear window, in which it stays under 1 just above the plasmon, is looked for only where the plasmon lies under 5 eV.", "At 633 nm, by axis, ε is 2.8 + 35i across c and −2.8 + 28i along c.", "The absorption of a small sphere of it in water has no strong, clear peak between 0.5 and 5 eV, but rises to 46 μm² per μm³ by 5 eV. The sphere's plasmon needs ε₁ near −3.5 and a small ε₂.", "From 1.04 eV to 2.28 eV, ε₁ is negative for one polarisation and positive for another, and that is the widest of several such stretches. But to count as hyperbolic it has to be larger in size than ε₂ in both, and no such range is 0.05 eV wide. Within that stretch it comes nearest at 1.84 eV, where ε is 3.9 + 35i across c and −3.3 + 29i along c."]}, "run_times": {"this_property": ["r²SCAN single point with independent-particle optics (6 atoms, 9×9×9 k-mesh, 52 empty bands, k·p interpolation between the k-points): 11 min on 4 vCPUs (Intel Xeon 6975P-C)."]}}